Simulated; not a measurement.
{"formula": "ScMn2", "space_group": "Cmcm", "property": "relaxed structure and ground state", "method": {"name": "r²SCAN0", "program": "dft", "in_general": "The crystal is relaxed with density functional theory in a plane-wave PAW code, using r²SCAN0, a hybrid of r²SCAN with a quarter of exact exchange, with spin. DFT starts from a learned potential's guess (PET-MAD or PET-OMat) where that lies near the starting structure, and from the starting structure too where the guess goes far. A few collinear magnetic orders are tried wherever a moment survives, and the relaxation keeps the starting symmetry unless such an order lowers it. All this is at 0 K, for perfectly ordered crystals, without zero-point energy, spin–orbit coupling, a Hubbard U or long-range dispersion forces. Here r²SCAN relaxes each crystal first and searches its magnetic orders. r²SCAN0 then relaxes it again on a coarser k-mesh, and its energy is corrected to the usual mesh by the change that r²SCAN shows between the two. In HSE06, where we tested it, that leaves an error of about 2 meV per atom in an insulator, and up to 20 in a metal. Where both functionals give a crystal no moments and a gap of over 0.15 eV, and r²SCAN shows that the coarser mesh displaces its structure, that is corrected in the same way.", "caveats": ["In a magnetic alloy or element, r²SCAN0 has several states of the d orbitals, and one of lower symmetry may lie below this one. In our tests in HSE06 one did in four of eight such metals, by 0.04 to 0.21 eV per atom."]}, "notes": ["In a magnetic alloy or element, r²SCAN0 has several states of the d orbitals, and one of lower symmetry may lie below this one. In our tests in HSE06 one did in four of eight such metals, by 0.04 to 0.21 eV per atom.", "r²SCAN0 began from r²SCAN's result, and ran on a coarser k-mesh. Its energy is corrected to the usual mesh by the change that r²SCAN shows between the two, which in a metal leaves it uncertain by 5 to 20 meV per atom."], "values": {"volume_Å3_per_atom": 20.17, "density_g_per_cm3": 4.25, "formation_energy_eV_per_atom": -0.027, "band_gap_eV": 0.0, "magnetic_order": "ferrimagnetic", "net_spin_moment_μB_per_formula_unit": 0.02, "largest_atomic_spin_moment_μB": 4.44}, "structure": {"cell": {"a": 5.665, "b": 9.502, "c": 8.991}, "sites": [["Sc", "8f", 0, 0.3294, 0.0681], ["Mn", "4a", 0, 0, 0], ["Mn", "4c", 0, 0.8137, 0.25], ["Mn", "8g", 0.2469, 0.5682, 0.25]], "relaxed_in": "r²SCAN0", "starting_structure": "a calculated one from the Materials Project", "before_relaxation": {"space_group": "P6_3/mmc", "cell": {"a": 5.342, "c": 8.235}, "sites": [["Sc", "4f", "1/3", "2/3", 0.0659], ["Mn", "2a", 0, 0, 0], ["Mn", "6h", 0.829, 0.658, 0.25]]}}, "notes_on_the_results": {"notes": ["Relaxed ScMn₂: space group Cmcm, 12 atoms in the primitive cell, 20.17 Å³ per atom, 4.25 g/cm³", "The crystal began in space group P6_3/mmc with 12 atoms in the primitive cell, and lost some of that symmetry.", "Neighbours: Sc has 12 Mn at 3.13 to 3.33 Å and 4 Sc (1 at 3.27, 2 at 3.44 and 1 at 3.46 Å). Mn1 has 6 Mn (4 at 2.74 and 2 at 2.86 Å) and 6 Sc (2 at 3.19 and 4 at 3.32 Å) [icosahedron]. Mn2 has 6 Mn (2 at 2.72, 2 at 2.81 and 2 at 2.86 Å) and 6 Sc (2 at 3.17 and 4 at 3.27 Å) [icosahedron]. Mn3 has 6 Mn at 2.72 to 2.87 Å and 6 Sc (2 at 3.13, 2 at 3.30 and 2 at 3.33 Å) [icosahedron].", "DFT ends in this structure both from the starting structure and from a learned potential's guess. Those two relaxations were in r²SCAN, from whose result r²SCAN0 went on.", "Formation energy: −0.027 eV per atom, from hcp Sc (space group P6_3/mmc, ferromagnetic in the lowest state that our search found in r²SCAN0, unlike the real metal) and antiferromagnetic δ-Mn (space group Im-3m, not its usual form).", "Magnetism: ferrimagnetic, with a net moment of 0.02 μB per formula unit (μ₀M = 0.005 T). Its opposed Mn moments are equal, as in an antiferromagnet, and it counts as ferrimagnetic only because no symmetry relates their sites. Spins are opposed in all of the Mn2–Mn3 pairs at 2.72 Å and in all of the Mn1–Mn3 pairs at 2.74 Å. The moments within atomic spheres, whose radii are about 0.4 of each atom's shortest bond and so grow with it, are Mn1 4.44, Mn2 4.39, Mn3 −4.38 μB. This order is the lowest that a search in r²SCAN found from 25 collinear starts.", "r²SCAN had relaxed the crystal to 16.73 Å³ per atom.", "Band gap (r²SCAN0): none, so it is a metal."]}, "run_times": {"this_calculation": ["r²SCAN single point, 6 runs (12 atoms, spin-polarised): from 20 s (240 k-points, light settings) to 3.2 min (75 k-points) on 4 vCPUs (AMD EPYC), summing to 5.0 min.", "r²SCAN relaxation, 18 runs (spin-polarised): from 9 s (12 atoms, 180 k-points, 3 steps) to 51 s (12 atoms, 245 k-points, 7 steps) on 16 vCPUs (AMD EPYC), summing to 9.5 min.", "r²SCAN single point, 16 runs (12 atoms, spin-polarised): from 10 s to 23 s (both of those: 245 k-points, light settings) on 4 vCPUs (AMD EPYC), summing to 4.2 min.", "r²SCAN single point, 54 runs (spin-polarised): from 6 s to 79 s (both of those: 12 atoms, 245 k-points, light settings) on 16 vCPUs, summing to 16 min.", "r²SCAN0 single point, 2 runs (12 atoms, 75 k-points, spin-polarised): 3.4 to 4.0 min each on 16 vCPUs (AMD EPYC).", "r²SCAN0 relaxation, 2 runs (12 atoms, spin-polarised): 12 min (63 k-points, 4 steps) and 20 min (75 k-points, 7 steps) on 16 vCPUs (AMD EPYC).", "Together these used 18 vCPU-hours."]}}